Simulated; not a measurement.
{"formula": "Sn2MoF8", "space_group": "P-1", "property": "lattice thermal conductivity", "of": {"temperature_K": 300}, "method": {"name": "the phonons' Boltzmann equation with three-phonon, four-phonon and isotope scattering but none by spins, and wave-like tunnelling between branches, on forces from r²SCAN+U+rVV10", "program": "The DFT code, phono3py 4.13 and FourPhonon 1.3, with our own scripts for the force constants", "known_error": "Our test against measurement left out runs that failed such a check."}, "notes": ["The crystal is taken as perfectly ordered, and any mixing of its elements on one kind of site, as in a solid solution, would usually lower the conductivity, and greatly if their masses differ widely.", "The forces are those of the ferromagnetic state that was calculated, at 0 K. Heat that the spins carry is left out, and so is their scattering of phonons. That scattering would lower the lattice's part, above all where the spins are disordered. In our test at 300 K, MnF₂, MnO and MnTe, and NiO and Fe₂O₃ with a U, came out at 0.7 to 1.4 times their measured conductivities, but Cr₂O₃ at 3.4 times.", "An element's sites are numbered in the order in which the structure lists them.", "Wavevectors q are in the reciprocal axes of the conventional cell.", "The values leave out spin–orbit coupling.", "The remaining notes are on the crystal's structure and ground state.", "r²SCAN+U+rVV10 can choose the wrong magnetic order, or give one to a crystal that really has none.", "With a U, an order of the d orbitals can distort a crystal far more than it really does."], "caution": "Some of these results are doubtful; see the notes after them.", "values": {"conductivity_W_per_m_K": null}, "structure": {"cell": {"a": 5.09, "b": 5.304, "c": 6.807, "alpha": 74.56, "beta": 70.3, "gamma": 87.02}, "sites": [["Sn", "2i", 0.3154, 0.3974, 0.3339], ["Mo", "1a", 0, 0, 0], ["F", "2i", 0.1085, 0.7044, 0.5095], ["F", "2i", 0.1707, 0.6501, 0.0801], ["F", "2i", 0.2403, 0.1407, 0.1182], ["F", "2i", 0.2859, 0.0992, 0.7183]], "relaxed_in": "r²SCAN+U+rVV10 (U = 2.7 eV on Mo)", "starting_structure": "a calculated one from the Alexandria database"}, "ground_state": {"method": "r²SCAN+U+rVV10", "program": "dft", "energy_above_hull_meV_per_atom": 75, "magnetic_order": "ferromagnetic", "kind_of_order_is_decided_in_this_method": false}, "notes_on_the_results": {"notes": ["The conductivity isn't settled, since much of the heat would pass by tunnelling between modes, which this method overestimates in a crystal of weakly bound layers, chains or molecules.", "The solution itself came to 1.07 W/(m K), as a mean over directions. That and the figures below may be far off, and count as no values. The force constants were fitted to the forces in 142 randomly displaced supercells, with Born charges found by perturbation theory with PBEsol+U, on the crystal as relaxed in that, with a U of 4.38 eV on Mo.", "By direction, the solution came to 0.81 W/(m K) along a, 1.00 along b and 1.42 along c, and its principal values are 0.73, 1.00 and 1.47. The lowest lies 2° from the normal to b and c. The lowest isn't settled, since much of it is tunnelling between modes, which this method overestimates across weakly bound layers or chains.", "The heat capacity is 2.38 MJ/(m³ K). In displacements as large as classical thermal motion's, the cubic forces are 20% of the harmonic ones. The strongest bonds set that figure, which says little of a loosely held atom. Over all the modes, most of which carry little heat, the phonons' widths are on average 7.2% of their frequencies. Four-phonon collisions make 16% of the scattering of those that carry the heat.", "Half of the heat is carried by phonons below 37 cm⁻¹, and nine tenths below 395, in a spectrum that reaches 636 and whose widest gap runs from 300 to 385. Half is carried by free paths of over 4.1 nm, in modes that hold 2.0% of the heat capacity. Half is carried by phonons that are faster than 1.7 km/s, and half by those that live longer than 2.4 ps. These medians follow whichever modes still carry the heat, so more scattering can raise them.", "By frequency, in steps of 100 cm⁻¹ from zero, the shares of the heat are 78, 7, 5, 1, 2 and 7%, with 1% above 600. By branch, counted from the lowest at each wavevector, the first 6 carry 25, 22, 22, 3, 2 and 1%, and the other 27 together 24%.", "These are the 8 modes with the largest shares of the heat on this mesh of 847 wavevectors, each with its number of equivalent wavevectors, its frequency, speed and lifetime, and their joint share: branch 3 at q = (1/11, 0, 0), ×2, 16 cm⁻¹, 2.6 km/s, 21 ps, 1.9%; branch 3 at q = (0, 1/11, 0), ×2, 19 cm⁻¹, 3.7 km/s, 10 ps, 1.8%; branch 2 at q = (1/11, 0, 0), ×2, 12 cm⁻¹, 1.9 km/s, 29 ps, 1.4%; branch 3 at q = (0, 0, 1/7), ×2, 27 cm⁻¹, 3.5 km/s, 6.4 ps, 1.2%; branch 1 at q = (0, 1/11, 0), ×2, 8 cm⁻¹, 1.9 km/s, 27 ps, 1.2%; branch 1 at q = (0, 0, 1/7), ×2, 11 cm⁻¹, 2.2 km/s, 14 ps, 1.0%; branch 3 at q = (1/11, 0, 1/7), ×2, 27 cm⁻¹, 3.3 km/s, 5.9 ps, 1.0%; branch 3 at q = (1/11, 1/11, 0), ×2, 23 cm⁻¹, 2.9 km/s, 9.4 ps, 0.9%. The modes nearest Γ also stand for the longer waves that the mesh misses, so their shares, and those of the lowest frequencies, depend on the mesh. The four-phonon rates are sampled at random, so the lifetime and share of a mode that is scattered mostly that way can be far off.", "It would be 15% higher without four-phonon scattering, the same with one isotope of each element, and the same by relaxation times, which treat every collision as resisting the flow. Tunnelling between modes gives 30% of it, or 0.32 W/(m K), which is left out of the shares of the heat above. Our own correction for the longest sound waves, which phono3py's mesh samples poorly, gives 7% of the conductivity. In grains of 100 nm, whose walls scatter every phonon, it is 1.00 W/(m K), or 93% as much. That includes 0.32 W/(m K) of tunnelling, which was calculated again with the walls' scattering added to the modes' widths. Of the heat in those grains, tunnelling aside, half is carried below 41 cm⁻¹ and nine tenths below 466, and the lowest three branches carry 67%. Tunnelling isn't calculated again for the mean values without four-phonon scattering and with one isotope of each element, but is held at 0.32 W/(m K).", "By the fitted force constants, the lowest optical mode at Γ is 72 cm⁻¹, moving the atoms mostly along b, with 79% of its kinetic energy on Sn and 21% on F (10% on F4); and the lowest mode of the waves that double the cell, at q = (1/2, 1/2, 1/2), is 11 cm⁻¹, with 58% of its kinetic energy on Sn, 27% on F (12% on F1) and 15% on Mo. Under 40 cm⁻¹ the fit can be off by tens of cm⁻¹, and can hide a weak instability. A mode can be low because its atoms are heavy, so these shares needn't show which atom is held most loosely.", "At 300 K its phonons are strongly damped. Heat then also shifts their frequencies, which is left out, and can change the value by a third or more.", "A separate calculation of its harmonic spectrum, by frozen waves, found no imaginary mode at its own wavevectors.", "The remaining notes are on the crystal's structure and ground state.", "The crystal's relaxation began in space group C2/m with 11 atoms in the primitive cell, and didn't keep that symmetry.", "Started from a learned potential's guess instead, DFT relaxes the crystal into another form, with space group P-1 and 14.43 Å³ per atom, which is 14 meV per atom lower, and which the energy above the hull doesn't count.", "The magnetic order is undecided, since the lowest states are too close to rank with confidence.", "The gap depends on the order: in r²SCAN+U+rVV10 and on the same k-points, another state, with opposed spins and no net moment, has a gap that is 0.16 eV wider.", "The gap in r²SCAN+U+rVV10 may be too narrow, but a U on Mo or W can also open a gap in a crystal that is really a metal."]}, "run_times": {"this_property": ["Drawing of randomly displaced supercells: 2 s on 4 vCPUs (Intel Xeon).", "r²SCAN+U+rVV10 single point, 146 runs (spin-polarised): from 16 s (33 atoms, 12 k-points) to 3.0 min (55 atoms, 8 k-points) on 16 vCPUs, summing to 1.9 h.", "PBEsol+U single point, 4 runs (11 atoms, spin-polarised): from 10 s to 19 s (both of those: 72 k-points) on 4 vCPUs (Intel Xeon), summing to 50 s.", "PBEsol+U search for the lowest filling of the orbitals, 2 runs (11 atoms, 18 k-points, spin-polarised, light settings): 10 to 72 s each on 4 vCPUs (Intel Xeon).", "PBEsol+U relaxation, 3 runs (11 atoms, spin-polarised): from 7 s (60 k-points, 2 steps) to 35 s (72 k-points, 15 steps) on 16 vCPUs (Intel Xeon), summing to 57 s.", "PBEsol+U single point with band energies, 3 runs (11 atoms, 210 k-points, spin-polarised): from 9 s (bands at 15 k-points) to 17 s (bands at 181 k-points) on 16 vCPUs (Intel Xeon), summing to 36 s.", "PBEsol+U DFPT permittivity and Born charges with their ground state (11 atoms, 96 k-points, further k-points of its own for the field's response, spin-polarised): 46 s on 16 vCPUs (Intel Xeon).", "phono3py and FourPhonon, phonon Boltzmann transport with three-phonon scattering and randomly sampled four-phonon processes, after a fit of force constants to given forces (11 atoms, 847 three-phonon q-points): 5.6 min on 16 vCPUs (AMD EPYC).", "Together these used 32 vCPU-hours."]}}